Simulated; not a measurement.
{"subject": "A step of wet etching: the Sn–O bond of Sn(OH)–OSnOH, attacked in water by F⁻, with 3 further water molecules", "context": "The cluster is a free molecule that stands for one site of SnO, with no lattice to hold it. A metal starts with at most four neighbours here, fewer than it has in many solids, and so may react far more easily than its film. Its levels include its uptake of water, which is taken to be fast, so they aren't like for like with a nonmetal's. It can take up only the case's own few waters, which it shares with any second metal, so it may still have too few. The etchant is met in ammonium fluoride and buffered HF. Clusters and etchants are crossed systematically, so this needn't be a workable etch, and one step's rate isn't a film's etch rate.", "cluster_smiles": "[OH][Sn][O:2][Sn:1][OH]", "etchant_smiles": "[F-:3]", "numbered_atoms": "1 is the centre, 2 leaves it, and 3 or an atom like it attacks. Protons on N, O, S and halogens are free to move, so the names are of the starting forms.", "total_charge": -1, "method": {"search": "A learned potential (OrbMol-v2), with a correction for the solvent that we fitted to DFT, searched at random for the complexes, intermediates and saddles, with protons passing directly or by way of the other molecules. It kept only paths on which the named etchant breaks the named bond, though a water may bind the centre too, and which leave the cluster's other bonds whole. So an attack by another of the molecules, on another bond or on a capping group may be faster. It also left out structures with a further bridge to a metal, which can be much lower. Most of that search ran on a quicker network that we taught to copy the potential, which then refined the lowest. A second search tried more of the waters on each metal, and other ways of sharing them and their protons, at the minima and saddles of the likelier paths, and a third did so again at those that then seemed to decide the barrier. DFT converged those that seemed clearly lower, and ωB97M-V chose among them. B3LYP-D4 binds each of a metal's ligands about 10 kJ/mol more weakly than ωB97M-V. That, and its liking for H₃O⁺, were then allowed for in choosing those forms, the paths and the side wells. All structures are closed shells, so no path by way of radicals, or of the solid's own electrons and holes, was searched.", "structures_and_vibrations": "B3LYP-D4 in PySCF, in a C-PCM continuum of water with SMD's radii (but at least 2 Å for metals), then converged the lowest candidates, followed each saddle downhill to both its ends by relaxations in short steps, and gave the vibrations, by differences of its forces. Its basis is def2-SVP on H to F, and def2-TZVP on heavier atoms without the main groups' f functions, with diffuse functions on N, chalcogens and halogens. Every structure, vibration and energy here is from DFT or beyond. ", "energies": "Final energies are single points by PySCF, in the def2-TZVPD basis with density fitting, in SMD's continuum of water at 25 °C, with SMD18's radii for Br and I and at least 2 Å for each metal. Elements past Kr have def2's scalar-relativistic core potentials, and there is no other relativity, no spin–orbit coupling and no counterpoise correction. The second continuum is C-PCM, with 1.2 times the van der Waals radii (1.32 Å for H, and at least 2.4 Å for metals) and no surface tensions. The values in a vacuum are on the same structures. There most ions with two or more negative charges don't bind their last electrons, which only the basis holds in. CCSD(T) is a composite estimate of its basis limit in a vacuum, with ωB97M-V's solvation energy added: Hartree–Fock in quadruple zeta, MP2's correlation extrapolated from triple and quadruple zeta (both by PySCF), and Psi4's DLPNO-CCSD(T) less its local MP2 in triple zeta, with its normal cut-offs, but for a tight one on pairs and looser ones on triples. The bases are jun-cc-pV(n+d)Z for H, B to F and Al to Cl, cc-pwCVnZ for the d block, and aug-cc-pwCVnZ less its highest diffuse shell for the heavier p block, with core potentials from Cu on. The d block's outer cores and the heavier p block's d shells are correlated, and other cores are frozen. On 14 small reactions of ours, the local approximation was 0.014 eV (0.6% of their mean size) from canonical CCSD(T) on average, and at most 0.04 eV (3%), and bound every complex a little too weakly.", "charges_and_bond_orders": "Charges, Wiberg's bond orders (both in intrinsic atomic orbitals) and frontier levels are ωB97M-V's in SMD. Atoms are numbered by their lines in that point's own structure, and angles are in degrees.", "free_energies": "A free energy adds to each method's energy the zero-point and thermal terms of a rigid rotor and harmonic oscillator, with Grimme's free-rotor entropy for soft modes, at 1 mol/L. Each state is the lowest arrangement that was found for it, with no symmetry number or entropy of conformers, so values are for one bond. Changes of conformer and of hydrogen bonds, the moves of protons away from an intermediate's centre or within the reactants' and products' complexes, and a metal's uptake of water are all taken to be fast.", "barriers_and_rates": "The barrier is the largest rise in free energy along the path, from the separate reactants, their complex, or any intermediate that is reached before that rise's top. B3LYP-D4, with estimated thermal terms, judges which minima off the path are so reached. But where such a minimum seemed deep enough to raise the barrier, and its way in lay within about 30 kJ/mol of that top, ωB97M-V at 25 °C settles it for all methods. Every method's barrier is along the path that is lowest by ωB97M-V, which needn't be its own lowest. Rates are Eyring's, with no tunnelling or recrossing. The continuum is that of pure water at 25 °C at every temperature, which is a rough stand-in for a hot or concentrated bath, and its own entropy is counted in the energy. Bringing molecules together costs a gas's entropy here, so a barrier from the separate reactants probably grows too fast with temperature, by roughly 15 kJ/mol in 100 K, and these rates give no reliable activation energy."}, "known_errors": "These calculations missed their check against measurements, in every method. On 31 measured rates of molecules in water, ωB97M-V's barriers are 13 kJ/mol (17%) off on average, which is over a hundredfold in rate. It orders 49 of 53 clearly different pairs of molecules' rates rightly, but its differences are about as far off as the measured ones are large. Against 19 etch rates of Si, Ge and their compounds, each taken as one site's barrier, it's 27 kJ/mol (30%) off, and orders only 16 of 21 clear pairs rightly, so it doesn't predict selectivities. Its 22 activation energies are 30 kJ/mol (51%) too low on average. No molecule tested an oxidation, fluoride's attack on Si, or any bond of Si or Ge but Si–O, and nothing tested HfO₂, ZrO₂, a low-k film or any III–V compound but AlN. For metals, ωB97M-V's barriers are 15 kJ/mol (29%) too low on average for eight exchanges on dissolved Al and Ga. Against nine etch rates of metals' oxides they are 44 (54%) too low, and order only 8 of 14 clear pairs rightly. In our own tests, three new searches in place of the one, with an earlier and less thorough way of following them up, moved 102 barriers by 4 kJ/mol (6%) on average, 13 of them by over 10, and by at most 26. Converging and vibrating the structures again in a triple-zeta basis on every atom moved 21 smaller cases' barriers by 1.2 kJ/mol (1.4%) on average, and by at most 4. The forces leave out the grid's response. Adding it, on a finer grid, moved 34 structures' free energies by 0.3 kJ/mol on average (0.4% of a typical barrier), and by at most 3.", "separate_reactants": {"about": "The zero of every level is the cluster alone at 1 mol/L, and the etchant together with its waters at 1 mol/L, each in the continuum. Its metal has taken up no more water there, so the other levels include any that it then binds.", "cluster": {"centre": "Sn4", "centre's_charge": 1.14, "centre's_neighbours": [{"atoms": "Sn4–O3", "group": "O(Sn), which leaves", "length_ang": 2.017, "bond_order": 0.79, "charge": -1.06, "hydrogen_bonds_accepted": 0}, {"atoms": "Sn4–O5", "group": "OH", "length_ang": 2.084, "bond_order": 0.65, "charge": -0.94, "hydrogen_bonds_accepted": 1, "angle_from_the_leaving_atom": 92}], "highest_filled_eV": -8.803, "lowest_empty_eV": 0.065}, "etchant_with_its_waters": {"molecules": "F⁻ + 3 H₂O", "highest_filled_eV": -11.043, "imaginary_modes_counted_as_real_per_cm": ["44i"]}}, "mechanism": "binding first: the metal takes a new group, beside its waters or in place of one, and the bond breaks afterwards", "lowest_path_found": [{"point": "the reactants' complex", "molecules": "Sn₂H₆O₅ + F⁻ + H₂O", "free_energy_at_25_C_kJ_per_mol": {"ωB97M-V": -53.1, "PBE0-D3(BJ)": -50.8, "r²SCAN-D4": -64.8, "LC-ωPBE-D3(BJ)": -54.1, "ωB97M-V in C-PCM": -76.4}, "energy_without_thermal_terms_by_ωB97M-V_kJ_per_mol": -129.1, "centre": "Sn4", "centre's_charge": 1.07, "centre's_neighbours": [{"atoms": "Sn4–O3", "group": "OH(Sn), which leaves", "length_ang": 2.189, "bond_order": 0.47, "charge": -0.87, "hydrogen_bonds_accepted": 0}, {"atoms": "Sn4–O5", "group": "OH₂", "length_ang": 2.247, "bond_order": 0.4, "charge": -0.79, "hydrogen_bonds_accepted": 0, "angle_from_the_leaving_atom": 86}, {"atoms": "Sn4–O8", "group": "OH", "length_ang": 2.067, "bond_order": 0.67, "charge": -1.01, "hydrogen_bonds_accepted": 0, "angle_from_the_leaving_atom": 89}]}, {"point": "saddle 1", "what": "Between the two ends of its descents, Sn4–F6 forms.", "unstable_mode_per_cm": "58i", "that_mode_mostly_changes": ["Sn4–F6"], "free_energy_at_25_C_kJ_per_mol": {"ωB97M-V": -32.1, "PBE0-D3(BJ)": -28.9, "r²SCAN-D4": -44.0, "LC-ωPBE-D3(BJ)": -31.5, "ωB97M-V in C-PCM": -58.8}, "energy_without_thermal_terms_by_ωB97M-V_kJ_per_mol": -109.3, "centre": "Sn4", "centre's_charge": 1.07, "centre's_neighbours": [{"atoms": "Sn4–O3", "group": "OH(Sn), which leaves", "length_ang": 2.188, "bond_order": 0.47, "charge": -0.87, "hydrogen_bonds_accepted": 0}, {"atoms": "Sn4–O5", "group": "OH₂", "length_ang": 2.285, "bond_order": 0.37, "charge": -0.77, "hydrogen_bonds_accepted": 0, "angle_from_the_leaving_atom": 85}, {"atoms": "Sn4–F6", "group": "F", "length_ang": 3.06, "bond_order": 0.08, "charge": -0.77, "hydrogen_bonds_accepted": 2, "angle_from_the_leaving_atom": 141}, {"atoms": "Sn4–O8", "group": "OH", "length_ang": 2.084, "bond_order": 0.62, "charge": -0.97, "hydrogen_bonds_accepted": 1, "angle_from_the_leaving_atom": 86}]}, {"point": "intermediate 1", "what": "an intermediate with the bond whole, and a new group other than water on the metal", "molecules": "Sn₂H₄O₄F⁻ + 2 H₂O", "free_energy_at_25_C_kJ_per_mol": {"ωB97M-V": -79.4, "PBE0-D3(BJ)": -73.6, "r²SCAN-D4": -88.3, "LC-ωPBE-D3(BJ)": -77.5, "ωB97M-V in C-PCM": -102.7}, "energy_without_thermal_terms_by_ωB97M-V_kJ_per_mol": -153.0, "centre": "Sn4", "centre's_charge": 1.09, "centre's_neighbours": [{"atoms": "Sn4–O3", "group": "OH(Sn), which leaves", "length_ang": 2.199, "bond_order": 0.46, "charge": -0.86, "hydrogen_bonds_accepted": 0}, {"atoms": "Sn4–O5", "group": "OH", "length_ang": 2.081, "bond_order": 0.63, "charge": -0.97, "hydrogen_bonds_accepted": 1, "angle_from_the_leaving_atom": 89}, {"atoms": "Sn4–F6", "group": "F", "length_ang": 2.118, "bond_order": 0.43, "charge": -0.68, "hydrogen_bonds_accepted": 1, "angle_from_the_leaving_atom": 88}]}, {"point": "saddle 2", "what": "Between the two ends of its descents, Sn4–O3 breaks.", "unstable_mode_per_cm": "45i", "that_mode_mostly_changes": ["O3–Sn4"], "free_energy_at_25_C_kJ_per_mol": {"ωB97M-V": -49.2, "PBE0-D3(BJ)": -46.1, "r²SCAN-D4": -64.4, "LC-ωPBE-D3(BJ)": -47.3, "ωB97M-V in C-PCM": -81.2}, "energy_without_thermal_terms_by_ωB97M-V_kJ_per_mol": -125.6, "centre": "Sn4", "centre's_charge": 1.11, "centre's_neighbours": [{"atoms": "Sn4–O3", "group": "OH(Sn), which leaves", "length_ang": 3.273, "bond_order": 0.06, "charge": -0.94, "hydrogen_bonds_accepted": 1}, {"atoms": "Sn4–O5", "group": "OH₂", "length_ang": 2.293, "bond_order": 0.37, "charge": -0.77, "hydrogen_bonds_accepted": 0, "angle_from_the_leaving_atom": 78}, {"atoms": "Sn4–F6", "group": "F", "length_ang": 2.078, "bond_order": 0.47, "charge": -0.72, "hydrogen_bonds_accepted": 0, "angle_from_the_leaving_atom": 141}, {"atoms": "Sn4–O8", "group": "OH", "length_ang": 2.099, "bond_order": 0.6, "charge": -0.97, "hydrogen_bonds_accepted": 1, "angle_from_the_leaving_atom": 57}]}, {"point": "the products' complex", "molecules": "SnH₄O₃ + SnH₂O₂F⁻ + H₂O", "free_energy_at_25_C_kJ_per_mol": {"ωB97M-V": -56.3, "PBE0-D3(BJ)": -52.0, "r²SCAN-D4": -69.9, "LC-ωPBE-D3(BJ)": -53.1, "ωB97M-V in C-PCM": -80.9}, "energy_without_thermal_terms_by_ωB97M-V_kJ_per_mol": -132.3, "centre": "Sn4", "centre's_charge": 1.07, "centre's_neighbours": [{"atoms": "Sn4–O3", "group": "OH(Sn), which leaves", "length_ang": 4.268, "bond_order": 0, "charge": -1.02, "hydrogen_bonds_accepted": 0}, {"atoms": "Sn4–O5", "group": "OH", "length_ang": 2.127, "bond_order": 0.56, "charge": -0.91, "hydrogen_bonds_accepted": 1}, {"atoms": "Sn4–F6", "group": "F", "length_ang": 2.127, "bond_order": 0.41, "charge": -0.68, "hydrogen_bonds_accepted": 1}, {"atoms": "Sn4–O8", "group": "OH", "length_ang": 2.102, "bond_order": 0.59, "charge": -0.94, "hydrogen_bonds_accepted": 1}]}], "barrier": {"at_25_C_kJ_per_mol": {"ωB97M-V": 30.2, "PBE0-D3(BJ)": 27.5, "r²SCAN-D4": 23.9, "LC-ωPBE-D3(BJ)": 30.2, "ωB97M-V in C-PCM": 21.8}, "range_over_the_methods_kJ_per_mol": 8.4, "that_range_as_percent_of_ωB97M-V's_barrier": 28, "by_ωB97M-V_it_runs": "from intermediate 1 to saddle 2", "its_parts_by_ωB97M-V_kJ_per_mol": {"energy_in_a_vacuum": -3.9, "the_continuum": 31.3, "zero_point_energy": -0.4, "thermal_enthalpy": -3.4, "minus_T_times_entropy": 6.6}, "the_same_rise_by_the_structures'_B3LYP-D4_kJ_per_mol": 33.7}, "rates": [{"celsius": 25, "barrier_by_ωB97M-V_kJ_per_mol": 30.2, "log10_of_the_rate_per_second_with_1_mol_per_L_of_etchant": {"ωB97M-V": 7.5, "PBE0-D3(BJ)": 8.0, "r²SCAN-D4": 8.6, "LC-ωPBE-D3(BJ)": 7.5, "ωB97M-V in C-PCM": 9.0}}, {"celsius": 80, "barrier_by_ωB97M-V_kJ_per_mol": 31.2, "log10_of_the_rate_per_second_with_1_mol_per_L_of_etchant": {"ωB97M-V": 8.3, "PBE0-D3(BJ)": 8.6, "r²SCAN-D4": 9.2, "LC-ωPBE-D3(BJ)": 8.3, "ωB97M-V in C-PCM": 9.5}}], "net_reaction": {"about": "That bond's reaction with the neutral reagent, between separate molecules in the continuum with no explicit water, each at 1 mol/L but for water, which is pure. Against eight measured equilibria, ωB97M-V's net reactions are 28 kJ/mol (109%) too favourable for the four in which HF replaces a borate's OH, and 6 (47%) off on average for the rest. Against the NBS tables (Wagman et al., J. Phys. Chem. Ref. Data 11, Suppl. 2, 1982), ωB97M-V in SMD hydrates a lone HF 14 kJ/mol (43%) too weakly, and a water 4 kJ/mol (16%) too strongly, which by itself makes the side with HF too high.", "smiles": "F + [OH][Sn][O][Sn][OH] >> [OH][Sn][F] + [OH][Sn][OH]", "free_energy_at_25_C_kJ_per_mol": {"ωB97M-V": -56.8, "PBE0-D3(BJ)": -52.0, "r²SCAN-D4": -55.1, "LC-ωPBE-D3(BJ)": -56.0, "CCSD(T)": -45.9, "ωB97M-V in C-PCM": -39.9}, "energy_without_thermal_terms_by_ωB97M-V_kJ_per_mol": -45.4}, "starts_in_the_search": 10138, "series": ["M(OH)–OMOH, in which what changes is the element M", "Sn(OH)–OSnOH with each etchant"], "structures_ang": {"the separate cluster": ["O 0.228 0.685 1.716", "Sn 0.809 2.214 0.467", "O 0.469 1.234 -1.282", "Sn 0.005 -0.604 -1.969", "O -0.589 -1.250 -0.079", "H -0.844 -2.186 -0.047", "H -0.078 -0.093 1.194"], "the reactants' complex": ["O -0.573 -0.299 -1.931", "Sn -2.095 -1.114 -0.698", "O -0.537 -2.300 0.351", "Sn 1.404 -1.778 1.218", "O 1.676 -0.486 -0.601", "F 2.337 1.826 -0.112", "O -0.140 2.721 0.022", "O 0.489 -0.243 2.258", "O -1.653 0.484 0.611", "H 0.830 -0.411 -1.148", "H 1.977 0.488 -0.389", "H 0.797 2.393 -0.016", "H -0.529 -0.756 -2.786", "H -0.592 -3.242 0.120", "H -0.285 0.080 1.741", "H -2.425 0.719 1.150", "H -0.682 1.919 0.213"], "saddle 1": ["O -0.634 -2.616 -1.071", "Sn 0.914 -1.986 -2.300", "O 2.020 -1.317 -0.486", "Sn 1.459 -0.131 1.265", "O 0.472 1.265 -0.251", "F -0.992 0.694 2.901", "O -1.721 2.141 1.003", "O -0.236 -1.342 1.349", "O 0.019 -0.036 -2.421", "H -0.374 1.649 0.120", "H 0.250 0.778 -1.124", "H -1.660 3.069 1.274", "H -0.602 -2.150 -0.202", "H 2.974 -1.262 -0.661", "H -0.800 -0.811 1.956", "H 0.370 0.462 -3.176", "H -1.460 1.592 1.826"], "intermediate 1": ["O 0.449 -0.743 1.301", "Sn -0.596 1.040 1.779", "O 0.002 1.688 -0.244", "Sn 0.524 0.853 -2.210", "O 0.267 -1.062 -1.439", "F 2.559 0.897 -1.624", "O -2.380 0.145 1.068", "O 3.067 -0.103 0.838", "O -2.464 -1.323 -1.216", "H 0.264 -1.460 1.928", "H 0.375 -1.057 -0.457", "H -2.524 -0.785 -0.385", "H -3.159 0.661 1.326", "H 2.147 -0.378 1.079", "H 2.955 0.274 -0.063", "H -1.492 -1.307 -1.400", "H 0.005 2.660 -0.283"], "saddle 2": ["O 1.746 0.210 1.411", "Sn 1.394 2.162 0.631", "O -0.673 1.754 0.831", "Sn -2.284 -0.186 -1.255", "O -0.099 -0.754 -1.654", "F -2.709 -2.195 -1.575", "O 1.237 1.402 -1.379", "O -2.015 -0.650 0.775", "O 0.370 -1.975 0.729", "H 2.633 0.136 1.794", "H 0.195 -1.323 -0.892", "H 2.094 1.411 -1.833", "H 0.479 0.098 -1.581", "H -1.170 2.569 1.002", "H -1.593 0.180 1.098", "H -0.547 -1.624 0.869", "H 0.945 -1.215 1.028"], "the products' complex": ["O -0.348 0.139 -1.785", "Sn -2.256 -0.954 -1.052", "O -1.111 -2.309 0.005", "Sn 2.627 -0.491 0.975", "O 1.881 -0.877 -0.980", "F 1.928 1.515 0.878", "O -0.418 2.296 -0.120", "O 0.730 -1.095 1.649", "O -2.274 0.456 0.548", "H 0.528 -0.296 -1.482", "H 2.572 -0.759 -1.651", "H 0.429 2.036 0.314", "H -0.330 1.032 -1.352", "H -0.456 -1.883 0.612", "H 0.752 -1.385 2.574", "H -3.145 0.881 0.605", "H -1.110 1.692 0.262"]}, "run_times": ["search by a learned potential (OrbMol-v2) plus a model of solvation, 5 runs (10 to 17 atoms): 97 to 1,114 s each on 16 vCPUs (AMD EPYC, Intel Xeon).", "convergence of saddles, with the descents to their ends, by B3LYP-D4 in C-PCM water, in PySCF, 4 runs (17 atoms): 354 to 704 s each on 8 vCPUs (AMD EPYC, Intel Xeon).", "relaxation of the lowest candidates by B3LYP-D4 in C-PCM water, in PySCF, 3 runs (17 atoms): 322 to 622 s each on 8 vCPUs (AMD EPYC, Intel Xeon).", "vibrations by B3LYP-D4 in C-PCM water, in PySCF, 5 runs (17 atoms): 291 to 369 s each on 16 vCPUs (AMD EPYC, Intel Xeon).", "def2-TZVPD single points in PySCF, in four functionals in SMD water, and in ωB97M-V also in C-PCM and a vacuum, 11 runs (2 to 17 atoms): 11 to 545 s each on 4 vCPUs (AMD EPYC, Intel Xeon).", "search by a learned potential (OrbMol-v2) plus a model of solvation, 4 runs (2 to 7 atoms): 11 to 157 s each on 4 vCPUs (AMD EPYC).", "relaxation of the lowest candidates by B3LYP-D4 in C-PCM water, in PySCF, 5 runs (2 to 10 atoms): 12 to 149 s each on 4 vCPUs (AMD EPYC, Intel Xeon).", "vibrations by B3LYP-D4 in C-PCM water, in PySCF, 5 runs (2 to 10 atoms): 7 to 125 s each on 4 vCPUs (AMD EPYC, Intel Xeon)."]}